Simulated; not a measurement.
{"formula": "Ca2BiNbO6", "space_group": "Cmc2_1", "property": "piezoelectric response", "method": {"name": "r²SCAN, from the Berry phases and stresses of strained cells, the Born charges and the vibrations at Γ, at 0 K", "program": "dft", "known_error": "In our tests of r²SCAN on three crystals like wurtzite, d₃₃ was 2 to 20% from the measured one, and a soft crystal's coefficients, or those whose electrons' and atoms' parts largely cancel, can be much further off."}, "notes": ["The coefficients are the independent ones of one domain, in Voigt's notation, with x along a and y in the plane of a and b. e is for a held strain, and d for a free crystal. Both change sign in the inverted crystal.", "The values leave out spin–orbit coupling.", "The remaining notes are on the crystal's structure and ground state.", "With spin–orbit coupling a gap in r²SCAN is usually too narrow, so it needn't be nearer the real one than the gap without."], "structure": {"cell": {"a": 8.998, "b": 12.129, "c": 5.645}, "sites": [["Ca", "8b", 0.197, 0.1044, 0], ["Bi", "4a", 0, 0.4127, 0.0168], ["Nb", "4a", 0, 0.186, 0.4606], ["O", "4a", 0, 0.0499, 0.3107], ["O", "4a", 0, 0.1849, 0.7907], ["O", "8b", 0.1518, 0.4943, 0.7553], ["O", "8b", 0.1643, 0.2528, 0.3299]], "relaxed_in": "r²SCAN", "starting_structure": "a calculated one from the Open Quantum Materials Database"}, "values": {"largest_longitudinal_e_C_per_m2": 0.08, "largest_longitudinal_d_pC_per_N": 2.0, "largest_shear_d_pC_per_N": 11.2, "size_of_hydrostatic_d_pC_per_N": 5.0, "largest_longitudinal_g_mV_m_per_N": 17.8, "largest_thickness_coupling_k2_percent": 0.2, "largest_shear_thickness_coupling_k2_percent": 3.4, "largest_clamped_film_e31f_C_per_m2": 0.48, "largest_harvesting_figure_GPa": 1.8, "e_C_per_m2": {"e15": -0.1, "e24": -0.31, "e31": 0.01, "e32": 0.47, "e33": -0.04}, "d_pC_per_N": {"d15": -3.7, "d24": -11.2, "d31": -0.5, "d32": 6.9, "d33": -1.4}, "elastic_constants_GPa": {"C11": 136, "C12": 21.7, "C13": 46.3, "C22": 76.2, "C23": 34.8, "C33": 180, "C44": 27.7, "C55": 27.0, "C66": 9.4}}, "ground_state": {"method": "r²SCAN", "program": "dft", "energy_above_hull_meV_per_atom": 40, "magnetic_order": "none"}, "notes_on_the_results": {"notes": ["The longitudinal e is largest in size along (x, y, z) = (0.75, 0.00, 0.66), at −0.08 C/m². Of that, +0.12 comes from the electrons with the atoms held, and −0.20 from the atoms' shifts, to which the vibration at 728 cm⁻¹ (81% O and 19% Nb, by kinetic energy) gives −0.18.", "A plate's most nearly longitudinal thickness vibration has a coupling k² of up to 0.2%, with the plate's normal along (x, y, z) = (0.40, 0.78, 0.47). Along it, the static permittivity with the cell held is 11.9, and the stiffness against stretching is 82 GPa. A shear thickness vibration's k² is up to 3.4%, with the normal along b. Its motion is along (x, y, z) = (0.00, 0.00, 1.00), with an e of 0.31 C/m² in size and a stiffness at zero field of 27.7 GPa. The static permittivity along that normal is 11.0.", "In a film that its substrate holds in the plane, the transverse coefficient e₃₁,f, which is the charge on its faces for a stretch in the plane, is up to 0.48 C/m² in size, with the film's normal along c. With that normal, e₃₁,f is +0.48 C/m² for a stretch along (x, y, z) = (0.00, 1.00, 0.00), against +0.02 for one across that. Of the +0.48, +0.25 comes from the electrons with the atoms held, and +0.23 from the atoms' shifts, to which the vibration at 245 cm⁻¹ (87% O, by kinetic energy) gives +0.49. The harvesting figure e₃₁,f²/ε is up to 1.8 GPa, with the normal along (x, y, z) = (0.00, 0.83, 0.56), where e₃₁,f is 0.45 C/m² in size and the film's relative permittivity is 12.6.", "In size, the largest longitudinal d is 2.0 pC/N, along (x, y, z) = (0.70, 0.00, 0.71). The largest voltage coefficient g of a plate with electrodes on its faces, which is d over the free crystal's permittivity, both along its normal, is 17.8 mV m/N, along (x, y, z) = (0.80, 0.00, 0.61). The largest shear coefficient of any cut is 11.2 pC/N in size, with the field along b, and the shear in a plane that contains the field. The hydrostatic coefficient, which is the polarisation that an equal pressure on all sides gives, is 5.0 pC/N in size. For a field along the polar axis, in whichever sense gives the larger result, the least of the three principal strain coefficients is −1.5 pC/N.", "The remaining notes are on the crystal's structure and ground state.", "Without spin–orbit coupling, a wide gap in r²SCAN of an oxide of Bi is typically within about 10% of the measured edge of absorption."]}, "run_times": {"this_property": ["r²SCAN DFPT Γ-point phonons, permittivity and Born charges with their ground state (20 atoms, 36 k-points, further k-points of its own for the field's response): 47 s on 16 vCPUs (AMD EPYC).", "r²SCAN single point with Berry-phase polarisation, 7 runs (20 atoms, 80 k-points): 22 to 45 s each on 4 vCPUs, summing to 3.4 min.", "Together these used 26 vCPU-minutes."]}}